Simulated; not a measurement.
{"formula": "Zr2AgAl", "space_group": "I4/mmm", "property": "relaxed structure and formation energy", "method": {"name": "r²SCAN", "program": "dft", "known_error": "On alloys and other crystals with few anions or none in our tests, it missed measured formation enthalpies by 0.05 eV per atom and volumes by 1.5% on average. Its competing phases and elements may have used any of our builds. Put on one zero, their energies agreed within 0.13 meV per atom in nine of ten, but about one magnetic run in fifty ended in another state."}, "notes": ["A learned potential took the relaxation's first steps, and DFT finished it. No distortion of lower symmetry was looked for, except any that an order of spins or orbitals brings, so the crystal may be unstable against one.", "The hull is built from a list of measured and predicted phases of these elements, in the same method. Most of those were relaxed by a learned potential and then loosely by DFT, which in a few left the potential's cell as it was.", "In our tests the cohesive energies of 22 transition metals missed by 0.4 eV per atom on average, and a compound carries its elements' errors in proportion.", "The states at the Fermi level are averaged over about 0.1 eV.", "The formation energy is relative to ω-Zr (lower in r²SCAN than its usual form), fcc Ag and fcc Al.", "Our list of phases has no other structure of this formula, so none was compared."], "values": {"formation_energy_eV_per_atom": -0.237, "energy_above_hull_meV_per_atom": 102, "cohesive_energy_eV_per_atom": 4.7, "band_gap_eV": 0.0, "states_at_fermi_level_per_eV_per_atom": 0.78, "unenhanced_sommerfeld_coefficient_mJ_per_K2_per_mol_of_atoms": 1.85, "density_g_per_cm3": 6.73, "volume_Å3_per_atom": 19.57, "magnetic_order": "none", "dimensions_of_bonding": 3, "is_polar": false, "nearest_neighbours_Å": {"Zr–Ag": 2.99, "Zr–Al": 2.99}, "neighbours": {"Zr": "4 Ag at 2.99 Å, 4 Al at 2.99 Å and 4 Zr at 3.10 Å [cuboctahedron]", "Ag": "8 Zr at 2.99 Å and 4 Al at 3.10 Å [cuboctahedron]", "Al": "8 Zr at 2.99 Å and 4 Ag at 3.10 Å [cuboctahedron]"}, "lowest_mixture_of_other_formulas": [{"formula": "Zr4Al3", "space_group": "P6/mmm", "share_of_atoms": 0.583, "formation_energy_eV_per_atom": -0.512, "structure_is_from": "the Materials Project"}, {"formula": "ZrAg", "space_group": "P4/nmm", "share_of_atoms": 0.333, "formation_energy_eV_per_atom": -0.123, "structure_is_from": "the Materials Project"}, {"formula": "Ag", "share_of_atoms": 0.083}], "energy_above_that_mixture_meV_per_atom": 102}, "structure": {"cell": {"a": 4.379, "c": 8.167}, "sites": [["Zr", "4d", 0, 0.5, 0.25], ["Ag", "2a", 0, 0, 0], ["Al", "2b", 0, 0, 0.5]], "relaxed_in": "r²SCAN", "before_relaxation": {"source": "a calculated one from the Alexandria database", "space_group": "I4/mmm", "cell": {"a": 4.367, "c": 8.299}, "sites": [["Zr", "4d", 0, 0.5, 0.25], ["Ag", "2a", 0, 0, 0], ["Al", "2b", 0, 0, 0.5]]}}, "notes_on_the_results": {"notes": ["No lower state came from starting with parallel or opposed spins. The first, coarse run had moments, which died in the relaxation."]}, "run_times": {"relaxation_and_ground_state": ["The learned potential PET-MAD, first guess at the structure, which DFT may not use (4 atoms): 11 s on 4 vCPUs (Intel Xeon).", "r²SCAN single point, 10 runs: from 6 s (4 atoms, 432 k-points, light settings) to 25 s (8 atoms, 216 k-points, spin-polarised, light settings) on 4 vCPUs (Intel Xeon), summing to 2.4 min.", "r²SCAN relaxation, 2 runs (4 atoms, 600 k-points, spin-polarised): 21 s (5 steps) and 24 s (4 steps) on 4 vCPUs (Intel Xeon).", "r²SCAN relaxation (4 atoms, 15×15×15 k-mesh, 6 steps): 26 s on 16 vCPUs (Intel Xeon).", "r²SCAN single point with band energies (4 atoms, 600 k-points, bands at 307 k-points): 15 s on 4 vCPUs (Intel Xeon).", "Together these used 21 vCPU-minutes."]}}